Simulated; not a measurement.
{"formula": "AlP", "space_group": "F-43m", "property": "the gap in a hybrid whose share of exact exchange follows the crystal's screening", "method": {"name": "a dielectric-dependent hybrid, starting from the crystal as relaxed in r²SCAN", "program": "dft", "run_in": "DD-r²SCANH", "in_general": "DD-r²SCANH is r²SCAN with a share 1/ε∞ of exact exchange at every range. Elements beyond Ni bring spin–orbit coupling, except beside some lanthanides. Zero-point motion, narrowing wide gaps by up to 1 eV, is omitted. Allowing for both, over 39 solids (Riemelmoser et al., 2026, Nat. Commun. 17, 8323) its mean error was 0.1 eV for gaps under 4.5 eV and 0.4 above. HSE06 rivals it only below 2 eV. The DFT code gives the permittivity and the levels, and our own scripts find the band edges among them.", "caveats": ["This hybrid has no fitted number, but its authors chose r²SCAN as its base by agreement with measured band gaps, and this crystal may have been among those compared."]}, "notes": ["The DFT code calculated the crystal as relaxed in r²SCAN, with no atom moved, in the dielectric-dependent hybrid DD-r²SCANH, which here is r²SCAN with 13.7% exact exchange at every range.", "That share is the inverse of the electronic permittivity, which by perturbation theory in r²SCAN is 7.33."], "structure": {"cell": {"a": 5.479}, "sites": [["Al", "4a", 0, 0, 0], ["P", "4c", 0.25, 0.25, 0.25]], "relaxed_in": "r²SCAN", "starting_structure": "a measured one from the Crystallography Open Database"}, "values": {"band_gap_by_DD-r²SCANH_in_eV": 2.59, "excess_of_the_least_direct_gap_over_the_band_gap_by_DD-r²SCANH_in_eV": 2.02, "electronic_permittivity_by_r²SCAN": 7.33}, "notes_on_the_results": {"notes": ["Band gap in DD-r²SCANH, without spin–orbit coupling: 2.59 eV, indirect, from Γ to X. The least direct gap is 4.61 eV, at Γ."]}, "run_times": {"this_calculation": ["r²SCAN DFPT permittivity and Born charges with their ground state (2 atoms, 6×6×6 k-mesh, 6×6×6 k-mesh for the field's response in a reduced basis): 8 s on 4 vCPUs (Intel Xeon 6975P-C).", "r²SCAN-based global hybrid single point with band energies (2 atoms, 6×6×6 k-mesh, bands at 2 k-points): 4 s on 16 vCPUs (Intel Xeon).", "Together these used 96 vCPU-seconds."]}}